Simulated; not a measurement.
{"formula": "Ca2ScPt3Si4", "space_group": "P-4m2", "property": "electric field gradients and quadrupole couplings", "method": {"name": "r²SCAN", "program": "dft", "known_error": "These runs use's own PAW data, which differ from the ground state's."}, "notes": ["The gradients are for atoms at rest. Vzz is the tensor's principal value of largest size. A coupling is the size of eQVzz/h, for the isotope's tabulated quadrupole moment Q (Stone, IAEA, INDC(NDS)-0833, 2021). A site's number counts its element's sites in the structure's order.", "Spin–orbit coupling is left out, which can move the gradients at and beside Pt. In our tests it moved some heavy elements' by next to nothing, and Bi's in Bi₂Se₃ by over half."], "caution": "Some of these results are doubtful; see the notes after them.", "structure": {"cell": {"a": 4.154, "c": 10.629}, "sites": [["Ca", "2g", 0, 0.5, 0.2583], ["Sc", "1a", 0, 0, 0], ["Pt", "1b", 0.5, 0.5, 0], ["Pt", "2g", 0, 0.5, 0.6178], ["Si", "1c", 0.5, 0.5, 0.5], ["Si", "1d", 0, 0, 0.5], ["Si", "2g", 0, 0.5, 0.8462]], "relaxed_in": "r²SCAN", "starting_structure": "a calculated one from the Alexandria database"}, "values": {"sites": {"Ca": {"Vzz_1e21_V_per_m2": 1.32, "asymmetry": 0.38, "isotope": "43Ca", "quadrupole_coupling_size_MHz": 1.3, "highest_NQR_line_MHz": 0.275}, "Sc": {"Vzz_1e21_V_per_m2": 1.15, "asymmetry": 0.0, "isotope": "45Sc", "quadrupole_coupling_size_MHz": 6.12, "highest_NQR_line_MHz": 1.31}, "Pt1": {"Vzz_1e21_V_per_m2": -1.05, "asymmetry": 0.0, "Vzz_axis": "along c"}, "Pt2": {"Vzz_1e21_V_per_m2": -8.68, "asymmetry": 0.48, "Vzz_axis": "along c (towards a neighbouring Si)"}, "Si1": {"Vzz_1e21_V_per_m2": -1.9, "asymmetry": 0.0}, "Si2": {"Vzz_1e21_V_per_m2": -2.78, "asymmetry": 0.0}, "Si3": {"Vzz_1e21_V_per_m2": -4.23, "asymmetry": 0.77}}}, "ground_state": {"method": "r²SCAN", "program": "dft", "energy_above_hull_meV_per_atom": 113, "magnetic_order": "none"}, "notes_on_the_results": {"notes": ["At Pt1, a coarser mesh of k-points changes the gradient by 13%.", "By Löwdin's projections in the DFT code, Pt1's d orbitals hold 8.96 electrons, and dxy + dx²−y² − (dxz + dyz)/2 − dz² is +0.01, with z along the axis of Vzz; Pt2's d orbitals hold 8.95 electrons, and dxy + dx²−y² − (dxz + dyz)/2 − dz² is −0.03, with z along the axis of Vzz. These counts move charge from anions to cations, so they compare only between sites with like neighbours, and to about 0.03 electron. A positive imbalance makes Vzz more positive, but uneven p orbitals, which aren't counted, often outweigh it.", "The gradient at Pt1 and Pt2 is what is left of large parts that cancel.", "At Ca, Sc, Si1, Si2 and Si3, a coarser mesh of k-points may change the gradient by up to a quarter, or by 0.04 × 10²¹ V/m² where it is small.", "We haven't compared a gradient at Pt1 and Pt2 with measurement, so the known error doesn't cover it."]}, "run_times": {"this_property": ["r²SCAN single point with electric field gradients (10 atoms, 2,250 k-points): 2.5 min on 4 vCPUs (Intel Xeon).", "r²SCAN single point with electric field gradients on a coarser k-mesh as a check (10 atoms, 968 k-points): 30 s on 4 vCPUs (Intel Xeon).", "r²SCAN single point (10 atoms, 486 k-points): 28 s on 4 vCPUs (Intel Xeon).", "Together these used 14 vCPU-minutes."]}}